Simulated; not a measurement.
{"formula": "C6H6Cl2HgN2O", "space_group": "P-1", "property": "relaxed structure and formation energy", "method": {"name": "r²SCAN+rVV10", "program": "dft", "known_error": "On molecular and organic crystals with hydrogen in our tests, none with a Hubbard U, it put 14 formation energies 0.1 eV per atom below their measured enthalpies, and made volumes 5% too small, on average. Its competing phases and elements may have used any of our builds. Put on one zero, their energies agreed within 0.13 meV per atom in nine of ten, but about one magnetic run in fifty ended in another state."}, "notes": ["The values with spin–orbit coupling rest on a further run, with no atom moved. All the others leave it out.", "The hull is built from a list of measured and predicted phases of these elements, in the same method. Most of those were relaxed by a learned potential and then loosely by DFT, which in a few left the potential's cell as it was.", "The formation energy leaves out zero-point energy, which matters with so much hydrogen.", "The cohesive energy is relative to free atoms, and not to free molecules.", "An organic compound can lie far above the hull and still keep, since its bonds change only over high barriers.", "The groups are judged by their atoms' distances, and leave out bonds to metals.", "A label such as C1 counts that element's sites, in the structure's order.", "Our list of phases has no other structure of this formula, so none was compared.", "In a crystal of molecules, the gap in r²SCAN+rVV10 was typically 35 to 45% narrower than by G₀W₀ in our tests."], "values": {"formation_energy_eV_per_atom": -0.183, "energy_above_hull_meV_per_atom": 329, "cohesive_energy_eV_per_atom": 4.41, "band_gap_eV": 3.04, "gap_is_direct": true, "least_direct_gap_eV": 3.04, "density_g_per_cm3": 3.05, "volume_Å3_per_atom": 11.91, "magnetic_order": "none", "formation_energy_with_spin_orbit_eV_per_atom": -0.183, "band_gap_with_spin_orbit_eV": 3.03, "least_direct_gap_with_spin_orbit_eV": 3.03, "covalent_groups_of_non_metals_per_formula_unit": {"C6H6N2O": 1}, "dimensions_of_bonding": 0, "is_polar": false, "nearest_neighbours_Å": {"O–H": 0.98, "C–H": 1.08, "C–N": 1.28, "H–Cl": 2.22, "Hg–N": 2.37, "Hg–Cl": 2.45}, "neighbours": {"Hg": "2 N at 2.37 and 2.52 Å and 4 Cl (2 at 2.45 to 2.46 and 2 at 3.02 to 3.17 Å)", "C1 and C5": "1 H at 1.08 to 1.09 Å, 1 N at 1.28 to 1.33 Å and 1 C at 1.39 to 1.46 Å (N–C–C 119 to 122°)", "C2": "1 N at 1.35 Å and 2 C at 1.39 and 1.46 Å", "C3, C4 and C6": "1 H at 1.08 Å and 2 C at 1.39 Å (C–C–C 119°)", "O": "1 H at 0.98 Å and 1 N at 1.37 Å", "N1": "1 C at 1.28 Å, 1 O at 1.37 Å (C–N–O 115°) and 1 Hg at 2.52 Å", "N2": "2 C at 1.33 and 1.35 Å (119° apart) and 1 Hg at 2.37 Å", "H1, H2, H3, H5 and H6": "1 C at 1.08 to 1.09 Å", "H4": "1 O at 0.98 Å, facing 1 Cl at 2.22 Å (O–H···Cl 150°)", "Cl1": "2 Hg at 2.45 and 3.02 Å (87° apart)", "Cl2": "1 H at 2.22 Å (bonded to another atom) and 2 Hg at 2.46 and 3.17 Å (Hg–Cl–Hg 83°)"}, "shortest_distances_of_other_pairs_Å": {"Hg–C": 3.24, "Hg–O": 3.54, "Hg–Hg": 3.78}, "lowest_mixture_of_other_formulas": [{"formula": "NH4Cl", "space_group": "P-43m", "share_of_atoms": 0.444, "formation_energy_eV_per_atom": -0.706, "structure_is_from": "the Materials Project"}, {"formula": "C", "share_of_atoms": 0.287}, {"formula": "C3H3O3N3", "space_group": "C2/c", "share_of_atoms": 0.148, "formation_energy_eV_per_atom": -0.711, "structure_is_from": "the Materials Project"}, {"formula": "HgCl", "space_group": "I4/mmm", "share_of_atoms": 0.074, "formation_energy_eV_per_atom": -0.738, "structure_is_from": "the Materials Project"}, {"formula": "CO2", "space_group": "Pa-3", "share_of_atoms": 0.028, "formation_energy_eV_per_atom": -1.384, "structure_is_from": "the Materials Project"}, {"formula": "Hg", "share_of_atoms": 0.018}], "energy_above_that_mixture_meV_per_atom": 329}, "measured": ["Measured at 173 K: a = 3.875 Å, b = 8.724 Å, c = 13.942 Å, α = 107.06°, β = 95.90° and γ = 95.22° (Zeitschrift für Kristallographie - New Crystal Structures 220, 613, 2005; COD 8101886). The relaxed volume is 3.5% smaller. In the measured cell, the relaxed fractional coordinates put every atom but H within 0.13 Å of its measured place, and every H within 0.24 Å. A measured place of H is often rough, above all where it was found with X-rays, which hardly see H and put it too near the atom that it is bonded to.", "Measured: volume 12.35 Å³/atom (173 K, diffraction)."], "structure": {"cell": {"a": 3.782, "b": 8.684, "c": 13.838, "alpha": 107.13, "beta": 95.27, "gamma": 95.51}, "sites": [["Hg", "2i", 0.19, 0.4785, 0.253], ["C", "2i", 0.0567, 0.9072, 0.8717], ["C", "2i", 0.1533, 0.0924, 0.2219], ["C", "2i", 0.2116, 0.9454, 0.2376], ["C", "2i", 0.4114, 0.9473, 0.3274], ["C", "2i", 0.4742, 0.2376, 0.378], ["C", "2i", 0.4589, 0.9045, 0.6007], ["O", "2i", 0.3082, 0.7826, 0.9748], ["N", "2i", 0.1202, 0.7715, 0.8834], ["N", "2i", 0.2884, 0.236, 0.2911], ["H", "2i", 0.1026, 0.8321, 0.1799], ["H", "2i", 0.1591, 0.0227, 0.929], ["H", "2i", 0.2999, 0.8957, 0.5296], ["H", "2i", 0.3563, 0.6704, 0.9668], ["H", "2i", 0.4215, 0.6442, 0.5689], ["H", "2i", 0.468, 0.8347, 0.3406], ["Cl", "2i", 0.1233, 0.38, 0.6059], ["Cl", "2i", 0.5295, 0.5678, 0.1313]], "relaxed_in": "r²SCAN+rVV10", "before_relaxation": {"source": "a measured one from the Crystallography Open Database", "space_group": "P-1", "cell": {"a": 3.875, "b": 8.724, "c": 13.942, "alpha": 107.06, "beta": 95.9, "gamma": 95.22}, "sites": [["Hg", "2i", 0.181, 0.4802, 0.2509], ["C", "2i", 0.064, 0.9033, 0.87], ["C", "2i", 0.146, 0.0967, 0.2245], ["C", "2i", 0.207, 0.9506, 0.24], ["C", "2i", 0.404, 0.956, 0.3301], ["C", "2i", 0.465, 0.2438, 0.3775], ["C", "2i", 0.465, 0.897, 0.6003], ["O", "2i", 0.3157, 0.7864, 0.9761], ["N", "2i", 0.1282, 0.7709, 0.8826], ["N", "2i", 0.2771, 0.2414, 0.2914], ["H", "2i", 0.117, 0.8504, 0.1905], ["H", "2i", 0.1511, 0.0025, 0.9209], ["H", "2i", 0.329, 0.8915, 0.5383], ["H", "2i", 0.3499, 0.6944, 0.9798], ["H", "2i", 0.4456, 0.6547, 0.5743], ["H", "2i", 0.4484, 0.8586, 0.3437], ["Cl", "2i", 0.1131, 0.3819, 0.6105], ["Cl", "2i", 0.4983, 0.5659, 0.1315]]}}, "notes_on_the_results": {"notes": ["DFT reaches this structure both by itself and after a learned potential has taken the relaxation's first steps. No distortion of lower symmetry was looked for, except any that an order of spins or orbitals brings, so the crystal may be unstable against one.", "Through its 4 Cl, Hg shares edges with 2 Hg. That count leaves out C, O and N.", "The strongest bonds, judged by their lengths, form separate HgC₆ON₂H₆Cl₂ groups, and the shortest contact between those is H–Cl at 2.22 Å. Between atoms other than H it is Hg–Cl at 3.02 Å.", "The formation energy is relative to solid Hg, graphite, O₂ molecules, N₂ molecules, H₂ molecules and Cl₂ molecules.", "The relaxed crystal is itself among the listed phases, and the Materials Project or the COD lists a sample in its space group.", "No moments survive from a start with parallel spins.", "The band gap is direct, at the zone-boundary point k = (0.5, −0.5, 0). The conduction bands are as low at the zone-boundary point k = (0.5, 0, −0.5), to within 0.01 eV. Here k is in the reciprocal axes of the conventional cell."]}, "run_times": {"relaxation_and_ground_state": ["The learned potential PET-MAD, first guess at the structure, which DFT may not use (36 atoms): 15 s on 4 vCPUs (Intel Xeon).", "r²SCAN+rVV10 single point, 3 runs (36 atoms): from 10 s (16 k-points) to 23 s (30 k-points, spin-polarised) on 16 vCPUs (Intel Xeon), summing to 55 s.", "r²SCAN+rVV10 relaxation, 4 runs (36 atoms): from 10 s (16 k-points, 6 steps) to 47 s (30 k-points, 13 steps) on 16 vCPUs, summing to 2.0 min.", "r²SCAN+rVV10 single point with band energies, 3 runs (36 atoms, 30 k-points): from 10 s (bands at 61 k-points) to 30 s (bands at 98 k-points) on 16 vCPUs, summing to 54 s.", "r²SCAN+rVV10+SOC single point with band energies (36 atoms, 16 k-points, bands at 14 k-points): 24 s on 16 vCPUs (Intel Xeon).", "Together these used 69 vCPU-minutes."]}}